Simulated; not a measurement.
{"formula": "Ce2N2Te", "space_group": "I4/mmm", "property": "orbital make-up of the electronic states", "method": {"name": "r²SCAN, with Löwdin's projections of the states", "program": "our DFT code", "known_error": "In our tests on 61 crystals, our DFT code and VASP agreed within 0.05 eV on a centre and 1 point on a share nine times in ten, but another choice of orbitals often changes a share by 10 to 60% of itself, and typically moves a centre by 0.1 eV, or by 0.3 for an early metal's d and 0.7 for a metal's p."}, "notes": ["Our DFT code projects the states on free atoms' orbitals, made orthogonal by Löwdin's method, and our own script averages over energy, so counts and shares are approximate.", "A shell's centre is the mean energy of the middle 80% of its filled states, over all its element's atoms, and its marks are the means around their 10% and 90% points. Its count includes its share of the bonds, so a formally empty shell has one too.", "What a shell has below the lowest energy that is counted, as in the 2s bands of N, O and F, is left out, so its count can be short.", "Energies are from the valence-band top, and states are counted down to −12 eV, or −17 for Te 5s. A shell may have gaps between its marks, so its centre is a mean and needn't be a level. Weight in a distant band can pull a mark far out, and the centre too.", "The shares of the highest filled and the lowest empty state are means over any states that are degenerate with them. Those within 0.3 eV can differ, since a flatter band nearby can outweigh that state.", "The rest of the states lies in shells that aren't named, such as most elements' outer s, or in no orbital, as between the atoms. Most metals' empty p shells aren't projected on, so their neighbours' counts and shares take in part of that weight.", "The d shell of Ce is wide enough to take in part of the neighbours' states, so its weight in the filled states can be too high.", "These states are calculated without spin–orbit coupling, which would split Ce 4f and Te 5p.", "The remaining notes are on the crystal's structure and ground state.", "With spin–orbit coupling a gap in r²SCAN is usually too narrow, so it needn't be nearer the real one than the gap without."], "caution": "The crystal's structure or ground state is in some doubt; see the notes after the results.", "structure": {"cell": {"a": 3.998, "c": 12.795}, "sites": [["Ce", "4e", 0, 0, 0.3361], ["N", "4d", 0, 0.5, 0.25], ["Te", "2a", 0, 0, 0]], "relaxed_in": "r²SCAN", "starting_structure": "a calculated one, made by putting other elements into a structure from the Materials Project or the Crystallography Open Database and relaxing it with the learned potential PET-OMat"}, "values": {"filled_shells": {"Ce 5d": {"electrons_per_atom": 1.9, "centre_eV": -3.04, "lower_mark_eV": -8.6, "upper_mark_eV": -1.6}, "Ce 4f": {"electrons_per_atom": 1.0, "centre_eV": -1.44, "lower_mark_eV": -2.8, "upper_mark_eV": -0.6}, "N 2p": {"electrons_per_atom": 3.7, "centre_eV": -2.29, "lower_mark_eV": -3.3, "upper_mark_eV": -1.0}, "Te 5s": {"electrons_per_atom": 1.7, "centre_eV": -10.26, "lower_mark_eV": -10.5, "upper_mark_eV": -9.4}, "Te 5p": {"electrons_per_atom": 4.5, "centre_eV": -1.76, "lower_mark_eV": -3.3, "upper_mark_eV": -0.5}}, "shares_within_0.3_eV_of_the_valence_band_top_percent": {"Te 5p": 60, "Ce 4f": 25, "N 2p": 9, "Ce 5d": 4, "the rest": 2}, "shares_within_0.3_eV_of_the_conduction_band_bottom_percent": {"Ce 4f": 97, "Ce 5d": 2}, "shares_of_the_highest_filled_state_percent": {"Te 5p": 53, "Ce 4f": 30, "N 2p": 13, "Ce 5d": 2, "the rest": 2}, "shares_of_the_lowest_empty_state_percent": {"Ce 4f": 90, "Ce 5d": 9, "the rest": 1}}, "ground_state": {"method": "r²SCAN", "program": "our DFT code", "energy_above_hull_meV_per_atom": 0, "magnetic_order": "none"}, "repeats": [{"of": "the analysis of the shells", "report": ["Our own script projected VASP's r²SCAN states of our DFT code's structure on free atoms' orbitals, made orthogonal by Löwdin's method, so counts and shares are approximate.", "Filled states per atom, of the shells that this analysis covers, with their centre, and in brackets their mean energies around the 10% and the 90% mark: Ce 5d, 1.9 electrons at −3.04 eV (−8.67 to −1.55); Ce 4f, 1.0 electrons at −1.43 eV (−2.78 to −0.56); N 2p, 3.7 electrons at −2.28 eV (−3.30 to −1.01); Te 5s, 1.7 electrons at −10.25 eV (−10.52 to −9.40); Te 5p, 4.5 electrons at −1.75 eV (−3.34 to −0.51).", "Energies are from the valence-band top, and states are counted down to −12 eV, or −17 for Te 5s. A shell may have gaps between its marks, and a little weight in a distant band can pull either one far out. The d shell of Ce is wide enough to take in part of its neighbours' states, so its count can be too high."]}, {"of": "the analysis of the band edges", "report": ["Our own script projected VASP's r²SCAN states of our DFT code's structure on free atoms' orbitals, made orthogonal by Löwdin's method, so counts and shares are approximate.", "States within 0.3 eV of the valence-band top: 59% Te 5p, 26% Ce 4f, 9% N 2p and 4% Ce 5d. The highest filled state itself is 52% Te 5p, 31% Ce 4f, 13% N 2p and 2% Ce 5d. The d shell of Ce is wide enough to take in part of its neighbours' states, so its share can be too high.", "States within 0.3 eV of the conduction-band bottom: 97% Ce 4f and 2% Ce 5d. The lowest empty state itself is 90% Ce 4f and 8% Ce 5d.", "The analysis covers only Ce 5d, Ce 4f, N 2p, Te 5s and Te 5p, so any other shell, such as the s of Ce, counts among the other orbitals, however large its part."]}], "notes_on_the_results": {"notes": ["The remaining notes are on the crystal's structure and ground state.", "Without spin–orbit coupling, a narrow gap in r²SCAN of a compound of Sb, Te, Hg or Tl can be too wide as well as too narrow."]}, "run_times": {"this_property": ["Our DFT code, r²SCAN single point with density of states (5 atoms, 8×8×8 k-mesh, 15×15×15 k-mesh for the density of states): 21 s on 4 vCPUs (AMD EPYC)."]}}